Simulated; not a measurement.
{"formula": "La4MgNi", "space_group": "F-43m", "property": "optical response and colour of a metal", "method": {"name": "r²SCAN", "program": "dft", "known_error": "In our tests on 21 metals, its reflectance near 633 nm missed the measured one by 4 percentage points in the median, but by 19 to 28 in copper, TiN and AuAl₂, and in an earlier test by 38 in VN."}, "notes": ["The spectrum is that of independent particles, without local fields or spin–orbit coupling. The free electrons' damping isn't calculated, but taken as 0.1 eV. The transitions between bands are smeared by 0.1 eV, and their lifetimes, which would smooth peaks and dips, are left out.", "A reflectance is a flat surface's at normal incidence, and the colour is that of its mirror reflection in daylight. They and ε are means over polarisations. The film is free-standing and has that mean ε, and the sunlight is AM1.5G. The sphere is far smaller than the wavelength, and a value for a range is a mean over photon energy.", "r²SCAN misplaces the f levels of La, so the transitions from or to them are unreliable.", "The lowest plasmon is taken as the first energy at which ε₁ rises through zero with an ε₂ under 2, or under 5 if that zero is sharp. The strongest peak of energy loss can lie far higher. Over 8 eV ε₁ often grazes zero, so the plasmon can be many eV wide, and another zero could have counted. Its energy hasn't been tested against measurement."], "values": {"unscreened_plasma_energy_of_free_electrons_eV": 1.41, "lowest_plasmon_eV": 9.94, "interband_onset_eV": null, "reflectance_percent": {"450 nm": 57, "550 nm": 65, "633 nm": 69, "650 nm": 69}, "permittivity_at_633_nm": {"ε1": -13, "ε2": 20}, "interband_ε2": {"0.5 eV": 108, "0.75 eV": 71, "1 eV": 57, "1.25 eV": 43, "1.5 eV": 34, "2 eV": 19, "3 eV": 11, "5 eV": 3.6}, "plasmonic_quality_−ε1/ε2_at_633_nm": 0.66, "colour_CIELAB": {"L*": 85, "a*": 0, "b*": 7, "C*": 7}, "sunlight_absorbed_by_an_opaque_piece_percent": 33, "daylight_through_a_10_nm_film_percent": 25, "absorption_of_a_small_sphere_in_water_um2_per_um3": {"400 to 700 nm": 18, "700 to 1350 nm": 3.7}, "mean_interband_ε2_from_800_to_2500_nm": 58}, "structure": {"cell": {"a": 14.285}, "sites": [["La", "16e", 0.0946, 0.0946, 0.0946], ["La", "24f", 0.3119, 0, 0], ["La", "24g", 0.5598, 0.25, 0.25], ["Mg", "16e", 0.3277, 0.3277, 0.3277], ["Ni", "16e", 0.8921, 0.8921, 0.8921]], "relaxed_in": "r²SCAN", "starting_structure": "a calculated one from the Materials Project"}, "ground_state": {"method": "r²SCAN", "program": "dft", "energy_above_hull_meV_per_atom": 2, "magnetic_order": "none"}, "notes_on_the_results": {"notes": ["With the transitions between bands, the lowest plasmon lies at 9.94 eV, where the mean ε₁ rises through zero and ε₂, with the free electrons' part, is 0.67.", "The mean ε₂ of the transitions between bands is already over 1 at 0.3 eV, the lowest energy that is looked at, so no onset is given. A clear window, in which it stays under 1 just above the plasmon, is looked for only where the plasmon lies under 5 eV.", "The absorption of a small sphere of it in water has no strong, clear peak between 0.5 and 5 eV, but rises to 148 μm² per μm³ by 5 eV. The sphere's plasmon needs ε₁ near −3.5 and a small ε₂."]}, "run_times": {"this_property": ["r²SCAN single point with independent-particle optics (24 atoms, 5×5×5 k-mesh, 552 bands, k·p interpolation between the k-points): 1.8 min on 16 vCPUs (AMD EPYC)."]}}